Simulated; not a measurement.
{"formula": "SrIr2Zn3", "space_group": "P6/mmm", "property": "electric field gradients and quadrupole couplings", "method": {"name": "r²SCAN", "program": "dft", "known_error": "These runs use's own PAW data, which differ from the ground state's."}, "notes": ["The gradients are for atoms at rest. Vzz is the tensor's principal value of largest size. A coupling is the size of eQVzz/h, for the isotope's tabulated quadrupole moment Q (Stone, IAEA, INDC(NDS)-0833, 2021). A site's number counts its element's sites in the structure's order.", "Spin–orbit coupling is left out, which can move the gradients at and beside Ir. In our tests it moved some heavy elements' by next to nothing, and Bi's in Bi₂Se₃ by over half."], "caution": "Some of these results are doubtful; see the notes after them.", "structure": {"cell": {"a": 9.469, "c": 4.128}, "sites": [["Sr", "1a", 0, 0, 0], ["Sr", "2d", "1/3", "2/3", 0.5], ["Ir", "6l", 0.1811, 0.3622, 0], ["Zn", "3f", 0.5, 0, 0], ["Zn", "6k", 0.2941, 0, 0.5]], "relaxed_in": "r²SCAN", "starting_structure": "a guess, made by putting other elements into another crystal's structure, and relaxing or resizing it with learned potentials"}, "values": {"sites": {"Sr1": {"Vzz_1e21_V_per_m2": 14.3, "asymmetry": 0.0, "isotope": "87Sr", "quadrupole_coupling_size_MHz": 106, "highest_NQR_line_MHz": 17.6}, "Sr2": {"Vzz_1e21_V_per_m2": -1.37, "asymmetry": 0.0, "isotope": "87Sr", "quadrupole_coupling_size_MHz": 10.1, "highest_NQR_line_MHz": 1.69}, "Ir": {"Vzz_1e21_V_per_m2": -18.4, "asymmetry": 0.73, "Vzz_axis": "at right angles to c", "isotope": "191Ir", "quadrupole_coupling_size_MHz": 364, "highest_NQR_line_MHz": 197}, "Zn1": {"Vzz_1e21_V_per_m2": 10.6, "asymmetry": 0.86, "isotope": "67Zn", "quadrupole_coupling_size_MHz": 31.3, "highest_NQR_line_MHz": 8.47}, "Zn2": {"Vzz_1e21_V_per_m2": 10.8, "asymmetry": 0.4, "isotope": "67Zn", "quadrupole_coupling_size_MHz": 31.8, "highest_NQR_line_MHz": 9.27}}}, "ground_state": {"method": "r²SCAN", "program": "dft", "energy_above_hull_meV_per_atom": 0, "magnetic_order": "none"}, "notes_on_the_results": {"notes": ["By Löwdin's projections in the DFT code, Ir's d orbitals hold 8.51 electrons, and dxy + dx²−y² − (dxz + dyz)/2 − dz² is +0.17, with z along the axis of Vzz. These counts move charge from anions to cations, so they compare only between sites with like neighbours, and to about 0.03 electron. A positive imbalance makes Vzz more positive, but uneven p orbitals, which aren't counted, often outweigh it.", "The gradient at Ir is less sure than the known error says.", "At Sr1, Sr2, Zn1 and Zn2, a coarser mesh of k-points may change the gradient by up to a quarter, or by 0.04 × 10²¹ V/m² where it is small.", "Where the asymmetry is near 1, Vzz's sign and axis say little.", "The remaining notes are on the crystal's structure and ground state.", "An estimate puts this formula's other structure higher. It rests on a stored DFT result in the DFT code's r²SCAN+rVV10, shifted by a fit to the scale of the DFT code's r²SCAN. Only the shift depends on a structure that a learned potential relaxed."]}, "run_times": {"this_property": ["r²SCAN single point with electric field gradients (18 atoms, 784 k-points): 1.9 min on 4 vCPUs (Intel Xeon).", "r²SCAN single point with electric field gradients on a coarser k-mesh as a check (18 atoms, 324 k-points): 39 s on 4 vCPUs (Intel Xeon).", "r²SCAN single point (18 atoms, 324 k-points): 1.8 min on 4 vCPUs (Intel Xeon).", "Together these used 18 vCPU-minutes."]}}